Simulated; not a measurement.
{"material": "amorphous SiO₂/largely crystalline HfO₂ with an oxide layer of 75% Ta and 25% Ca", "family": "dipole layers between amorphous silica and largely crystalline hafnia", "design": {"dopant": "Ca", "codopant": "Ta", "share": 75}, "added_cations_1e14_per_cm2": {"Ca": 1.81, "Ta": 5.44}, "method": "Learned potentials made this structure. NEP89 quenched the two films, and PET-MAD relaxed them, and then, with every mass set to 25 u, melted the middle of the stack at 5000 K, held it at 3200 K for 4.5 ps, cooled it to 1400 K in 9 ps and then to 100 K, and relaxed it. r²SCAN at 500 eV (PAW, Γ point, dipole correction) then relaxed it for up to 12 steps, towards 0.12 eV/Å. Atoms tagged 0 stayed where the potentials put them, and those tagged 2 moved as one body. The undoped stacks' and crystalline oxides' values were calculated beforehand in the DFT code, with the same PAW files. A threshold shift is the vacuum step of a blank, which is the same stack with a layer of HfO₂, less this stack's.", "check_against_measurements": "This method missed its check: for six elements, differences between mean shifts were 0.32 V off, where 0.25 was allowed and predicting no change gives 0.44. That supports a large change's direction, and not its size. The other quantities are unchecked. No measured shift was compared for Ca.", "limits": "There is no silicon channel, gate metal or fixed charge, and the layer was put at the interface by hand. The potentials have no explicit long-range electrostatics. PET-MAD's energies favour large dipoles more than r²SCAN's do, so it probably exaggerates differences between layers. The slab's free faces can set its gap. The melt's height is fixed by an assumed volume for each oxide, which the added thickness mostly repeats.", "note": "This is one small glass. Its step scatters from glass to glass by 0.6 to 1.2 V, depending on the layer, so only the mean of many is a prediction. A state's shares are as the DFT code divides it among the atoms, and another division would give other shares.", "zero_of_the_shifts": "The blank only adds HfO₂ to HfO₂, which should shift nothing, yet its vacuum step lies 0.26 ± 0.05 V from that of the stack with no layer, for an unknown cause. So the zero of these shifts is unsure by about that much, and those from the blank were mostly more negative than the measured ones.", "threshold_shift_of_all_cells_V": {"mean": -0.268, "standard_error": 0.07, "cells": 128, "mean_from_the_stack_with_no_layer": -0.003}, "r2SCAN": {"vacuum_step_hafnia_less_silica_eV": -0.765, "slab_gap_eV": 3.843, "highest_filled_state_shares": {"O": 0.94, "Si": 0.0, "Hf": 0.05, "Ta": 0.0, "Ca": 0.0}, "lowest_empty_state_shares": {"O": 0.39, "Si": 0.02, "Hf": 0.18, "Ta": 0.41, "Ca": 0.0}, "threshold_shift_V": -1.012, "largest_force_left_eV_per_angstrom": 0.061, "dopants": {"Ca": {"effective_coordination_number": 5.64, "oxygen_bond_angstrom": 2.35, "share_of_its_oxygens_on_Si": 0.17, "share_of_its_oxygens_on_Hf": 0.92}, "Ta": {"effective_coordination_number": 5.1, "oxygen_bond_angstrom": 1.938, "share_of_its_oxygens_on_Si": 0.31, "share_of_its_oxygens_on_Hf": 0.66}}, "Si_O_Si_bridges": 42, "oxygens_on_one_Si": 12, "O_O_bonds": 0}, "structure_from_the_learned_potentials": {"cell_angstrom": [10.5, 10.5, 30.0], "elements": "O O Si O Si Si Si O O O O Si O O O O O O O Si O Si O Si O Si Si O O Si O Si O O O O O Si O O Si O Si Si O O Si O O O O Si Si O O O Si O Si O O O O O O O O Si O Si Si O O O O O Hf O O Hf Hf Hf O O Hf O O O O O Hf O O Hf Hf Hf Hf O O O O O Hf O Hf O O O Hf O O O O O O O Hf Hf Hf Hf Hf O Hf Hf O O O O O O Hf O O Hf O O O Hf O O Hf O O O Ta O O Ta O O O O O O O O O O O Ta O Ta Ta Ta Ca O Ca O O", "tags": "1010111001001001011010101001001001000011101110100000010011100111011000101121211111112112222112121211112112212112222211111121211111112111122111111111111111111111111111111", "positions_angstrom": [[3.488, 1.121, 9.888], [4.858, 1.587, 7.651], [5.004, 6.878, 9.485], [4.294, 5.002, 6.729], [10.398, 3.662, 11.823], [2.83, 3.111, 12.036], [3.228, 0.349, 11.253], [9.667, 4.363, 6.134], [8.791, 8.791, 8.277], [1.463, 3.706, 11.362], [9.619, 6.216, 7.797], [8.195, 3.984, 6.755], [4.41, 5.815, 10.53], [8.882, 0.385, 5.182], [7.023, 5.058, 6.398], [9.354, 4.332, 10.742], [2.601, 3.229, 5.918], [6.807, 8.768, 12.457], [7.82, 2.198, 10.402], [2.325, 1.642, 6.019], [10.371, 9.032, 12.839], [7.65, 1.052, 6.028], [4.609, 10.093, 11.556], [9.894, 7.629, 8.533], [3.878, 0.577, 15.35], [5.708, 5.776, 6.986], [1.197, 8.036, 6.258], [1.935, 7.218, 12.357], [0.794, 8.129, 7.855], [0.125, 5.529, 6.703], [5.766, 8.11, 10.187], [8.999, 10.402, 8.283], [2.305, 1.253, 7.622], [0.748, 5.366, 15.699], [0.942, 1.291, 5.276], [7.701, 0.554, 7.58], [5.988, 5.991, 8.574], [3.509, 1.893, 8.528], [9.37, 0.262, 9.838], [5.515, 4.932, 12.781], [3.205, 7.688, 13.327], [0.524, 9.231, 5.405], [5.432, 8.706, 11.652], [7.385, 10.015, 13.32], [10.226, 4.386, 13.276], [8.339, 3.732, 8.351], [9.979, 5.227, 14.655], [3.242, 3.494, 8.538], [4.696, 9.592, 7.094], [5.389, 7.23, 6.325], [7.774, 2.646, 5.976], [4.857, 0.524, 6.393], [4.173, 8.086, 7.002], [6.667, 4.415, 10.482], [3.883, 7.493, 8.496], [3.593, 0.827, 5.41], [8.037, 3.734, 9.956], [2.01, 9.77, 10.982], [5.237, 4.598, 11.214], [1.544, 5.079, 7.363], [6.196, 0.616, 5.495], [8.214, 0.371, 12.25], [4.483, 7.643, 12.378], [10.234, 7.585, 10.142], [0.556, 6.672, 5.637], [10.058, 2.067, 11.791], [9.443, 6.743, 14.408], [10.387, 0.167, 5.762], [2.803, 8.039, 6.142], [2.924, 4.26, 7.133], [8.881, 1.201, 11.086], [10.269, 0.291, 7.373], [5.048, 2.747, 21.242], [8.338, 0.939, 22.006], [6.007, 4.519, 22.994], [4.147, 6.076, 17.865], [1.732, 6.266, 23.971], [6.75, 7.514, 17.904], [0.714, 10.425, 15.617], [1.554, 6.12, 20.198], [4.872, 4.236, 17.168], [0.617, 1.268, 17.367], [0.649, 1.401, 19.407], [8.281, 8.157, 22.083], [9.418, 1.017, 23.748], [4.094, 2.815, 18.477], [3.253, 4.684, 16.015], [6.006, 1.019, 23.001], [8.204, 2.767, 24.095], [3.062, 8.017, 23.932], [6.895, 6.272, 22.376], [1.416, 6.154, 18.118], [9.02, 1.007, 17.426], [1.733, 9.763, 23.974], [3.936, 8.07, 22.108], [6.896, 2.768, 22.376], [0.117, 4.548, 17.527], [8.202, 6.261, 24.091], [8.849, 3.596, 18.191], [2.512, 6.208, 22.124], [6.592, 0.649, 19.503], [7.295, 6.328, 20.364], [9.419, 4.517, 23.736], [0.889, 9.045, 18.604], [5.944, 2.491, 19.288], [3.058, 1.015, 23.922], [10.481, 2.759, 23.032], [8.514, 9.265, 19.267], [6.896, 9.769, 22.379], [8.473, 4.657, 21.977], [4.93, 6.293, 21.316], [8.201, 9.763, 24.102], [10.48, 6.265, 23.035], [10.48, 9.763, 23.044], [6.005, 8.019, 23.003], [0.693, 4.512, 24.808], [3.929, 4.497, 22.06], [3.972, 0.902, 22.1], [5.527, 6.646, 19.207], [2.341, 2.587, 19.668], [10.025, 8.666, 14.974], [6.457, 2.592, 17.226], [9.418, 8.017, 23.744], [8.629, 4.846, 19.87], [3.06, 4.519, 23.92], [4.959, 8.8, 19.105], [6.169, 10.43, 16.663], [2.638, 9.758, 22.177], [1.549, 3.14, 17.874], [3.003, 9.176, 13.878], [2.525, 6.537, 16.477], [5.03, 9.722, 21.529], [0.692, 1.017, 24.818], [6.664, 9.502, 18.299], [9.203, 6.099, 18.19], [9.342, 8.264, 16.785], [7.577, 3.018, 20.404], [1.732, 2.764, 23.969], [0.691, 8.012, 24.816], [7.552, 1.961, 14.992], [2.956, 9.479, 18.98], [2.918, 4.514, 20.251], [0.185, 4.529, 19.838], [2.611, 2.69, 22.03], [8.445, 2.586, 16.486], [6.102, 4.658, 18.798], [6.05, 0.314, 13.802], [4.47, 4.758, 14.373], [2.745, 1.492, 12.287], [10.363, 2.722, 16.154], [8.251, 9.497, 14.546], [4.202, 3.351, 11.17], [3.272, 8.518, 17.022], [5.815, 5.364, 15.652], [4.939, 3.03, 15.179], [3.029, 3.904, 13.408], [2.832, 7.824, 20.198], [8.828, 4.55, 15.655], [2.453, 0.364, 17.464], [5.682, 1.238, 15.399], [1.43, 7.977, 15.45], [9.81, 8.032, 18.686], [2.532, 9.762, 15.731], [0.818, 8.418, 11.471], [7.755, 6.533, 16.198], [3.506, 6.573, 14.46], [8.977, 1.049, 19.858], [3.294, 0.768, 20.065], [10.346, 7.137, 20.292]]}, "structure_after_r2SCAN": {"cell_angstrom": [10.5, 10.5, 30.0], "elements": "O O Si O Si Si Si O O O O Si O O O O O O O Si O Si O Si O Si Si O O Si O Si O O O O O Si O O Si O Si Si O O Si O O O O Si Si O O O Si O Si O O O O O O O O Si O Si Si O O O O O Hf O O Hf Hf Hf O O Hf O O O O O Hf O O Hf Hf Hf Hf O O O O O Hf O Hf O O O Hf O O O O O O O Hf Hf Hf Hf Hf O Hf Hf O O O O O O Hf O O Hf O O O Hf O O Hf O O O Ta O O Ta O O O O O O O O O O O Ta O Ta Ta Ta Ca O Ca O O", "tags": "1010111001001001011010101001001001000011101110100000010011100111011000101121211111112112222112121211112112212112222211111121211111112111122111111111111111111111111111111", "positions_angstrom": [[3.48, 1.052, 9.859], [4.858, 1.587, 7.651], [4.977, 6.836, 9.498], [4.294, 5.002, 6.729], [10.309, 3.578, 11.87], [2.749, 3.036, 12.05], [3.19, 0.275, 11.228], [9.667, 4.363, 6.134], [8.791, 8.791, 8.277], [1.371, 3.635, 11.402], [9.619, 6.216, 7.797], [8.195, 3.984, 6.755], [4.37, 5.766, 10.529], [8.882, 0.385, 5.182], [7.023, 5.058, 6.398], [9.277, 4.269, 10.787], [2.601, 3.229, 5.918], [6.773, 8.684, 12.487], [7.758, 2.149, 10.37], [2.325, 1.642, 6.019], [10.354, 8.854, 12.912], [7.65, 1.052, 6.028], [4.553, 10.008, 11.587], [9.894, 7.629, 8.533], [3.766, 0.337, 15.499], [5.708, 5.776, 6.986], [1.197, 8.036, 6.258], [1.927, 7.062, 12.381], [0.794, 8.129, 7.855], [0.125, 5.529, 6.703], [5.716, 8.041, 10.25], [8.999, 10.402, 8.283], [2.305, 1.253, 7.622], [0.601, 5.134, 15.817], [0.942, 1.291, 5.276], [7.701, 0.554, 7.58], [5.988, 5.991, 8.574], [3.509, 1.893, 8.528], [9.337, 0.246, 9.843], [5.414, 4.813, 12.83], [3.157, 7.519, 13.409], [0.524, 9.231, 5.405], [5.376, 8.621, 11.72], [7.324, 9.941, 13.35], [10.126, 4.25, 13.345], [8.339, 3.732, 8.351], [9.843, 5.026, 14.756], [3.242, 3.494, 8.538], [4.696, 9.592, 7.094], [5.389, 7.23, 6.325], [7.774, 2.646, 5.976], [4.857, 0.524, 6.393], [4.173, 8.086, 7.002], [6.589, 4.35, 10.487], [3.883, 7.493, 8.496], [3.593, 0.827, 5.41], [7.978, 3.692, 9.958], [1.986, 9.667, 11.018], [5.164, 4.538, 11.244], [1.544, 5.079, 7.363], [6.196, 0.616, 5.495], [8.077, 0.326, 12.241], [4.462, 7.554, 12.489], [10.235, 7.547, 10.138], [0.556, 6.672, 5.637], [9.958, 1.991, 11.829], [9.308, 6.543, 14.519], [10.387, 0.167, 5.762], [2.803, 8.039, 6.142], [2.924, 4.26, 7.133], [8.789, 1.147, 11.094], [10.269, 0.291, 7.373], [4.831, 2.474, 21.35], [8.093, 0.668, 22.134], [5.769, 4.242, 23.117], [3.959, 5.8, 17.963], [1.494, 5.989, 24.094], [6.574, 7.242, 18.022], [0.581, 10.192, 15.746], [1.363, 5.885, 20.31], [4.684, 3.966, 17.261], [0.464, 1.021, 17.504], [0.478, 1.157, 19.536], [8.04, 7.885, 22.207], [9.179, 0.74, 23.872], [3.911, 2.558, 18.59], [3.121, 4.455, 16.05], [5.767, 0.742, 23.124], [7.965, 2.49, 24.218], [2.824, 7.74, 24.055], [6.657, 5.995, 22.499], [1.248, 5.929, 18.219], [8.865, 0.781, 17.572], [1.494, 9.486, 24.097], [3.71, 7.793, 22.244], [6.657, 2.491, 22.499], [-0.057, 4.319, 17.664], [7.963, 5.984, 24.214], [8.628, 3.407, 18.276], [2.286, 5.944, 22.249], [6.402, 0.368, 19.61], [7.068, 6.066, 20.487], [9.181, 4.24, 23.859], [0.722, 8.84, 18.674], [5.755, 2.212, 19.393], [2.82, 0.738, 24.045], [10.242, 2.482, 23.156], [8.348, 9.015, 19.362], [6.657, 9.492, 22.502], [8.24, 4.392, 22.094], [4.706, 6.015, 21.435], [7.962, 9.486, 24.225], [10.242, 5.988, 23.158], [10.241, 9.486, 23.167], [5.766, 7.742, 23.126], [0.454, 4.235, 24.932], [3.701, 4.228, 22.192], [3.743, 0.619, 22.235], [5.325, 6.392, 19.308], [2.189, 2.323, 19.793], [9.9, 8.467, 15.059], [6.26, 2.302, 17.319], [9.179, 7.74, 23.868], [8.384, 4.592, 19.981], [2.822, 4.242, 24.044], [4.795, 8.544, 19.21], [6.072, 10.14, 16.722], [2.398, 9.477, 22.305], [1.366, 2.912, 18.031], [2.888, 8.984, 13.997], [2.368, 6.289, 16.558], [4.792, 9.442, 21.657], [0.454, 0.74, 24.941], [6.503, 9.238, 18.389], [9.03, 5.891, 18.303], [9.171, 8.064, 16.856], [7.375, 2.738, 20.523], [1.493, 2.487, 24.092], [0.453, 7.735, 24.939], [7.429, 1.738, 15.109], [2.798, 9.218, 19.092], [2.698, 4.251, 20.378], [-0.066, 4.342, 19.954], [2.391, 2.415, 22.156], [8.308, 2.348, 16.606], [5.91, 4.386, 18.906], [5.953, 0.155, 13.873], [4.397, 4.558, 14.448], [2.683, 1.414, 12.252], [10.216, 2.485, 16.295], [8.233, 9.428, 14.546], [4.104, 3.31, 11.166], [3.11, 8.264, 17.136], [5.7, 5.111, 15.784], [4.818, 2.804, 15.212], [2.94, 3.772, 13.449], [2.66, 7.56, 20.3], [8.698, 4.315, 15.727], [2.321, 0.13, 17.588], [5.557, 1.003, 15.507], [1.301, 7.753, 15.527], [9.654, 7.802, 18.772], [2.396, 9.524, 15.854], [0.814, 8.298, 11.53], [7.613, 6.281, 16.33], [3.45, 6.394, 14.544], [8.81, 0.765, 20.016], [3.112, 0.493, 20.191], [10.207, 6.98, 20.4]]}, "run_times": ["melt and quench of 2 cells with the learned potential PET-MAD, 64 runs (169 atoms): 2,121 to 4,996 s each on 4 vCPUs (AMD EPYC, Intel Xeon).", "r²SCAN relaxation, 128 runs (169 atoms): 104 to 1,045 s each on 16 vCPUs (AMD EPYC, Intel Xeon).", "HSE06 single point, 4 runs (169 atoms): 406 to 755 s each on 16 vCPUs (AMD EPYC)."]}